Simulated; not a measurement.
{"formula": "IrGa3", "space_group": "P4_2/mnm", "property": "Seebeck coefficient against doping and temperature", "of": {"carriers": "holes"}, "method": {"name": "Boltzmann equation at a constant relaxation time, on HSE06's bands with spin–orbit coupling, as our own script fitted them to its levels and r²SCAN's", "program": "The DFT code and BoltzTraP2 26.3.1", "known_error": "In our tests on five undoped semimetals at 300 K, it had the wrong sign in two, and missed the measured coefficients by 8 to 79 μV/K, while it gave another, Fe₂VAl, a false gap of about 1 eV. In later tests with the DFT code on ScAs and WSi₂, whose bands overlap by over 1 eV, it had the right signs, and missed their small coefficients by up to 7 μV/K. In our tests on 16 doped crystals with gaps under 1 eV in r²SCAN, it missed 66 measured coefficients by 20 μV/K in the median, and nine in ten by under 70."}, "notes": ["BoltzTraP2 interpolated the bands from 273 k-points that symmetry leaves distinct, and misses further points near the edges by about 1 meV.", "Each mass is that of one parabolic band with as many holes and the same conductivity or Seebeck coefficient. Those are of the holes alone, and count the undoped crystal's own among them.", "The values without an axis are for grains of all orientations side by side.", "While one sign of carrier conducts, the coefficient depends on how the relaxation time changes with energy, and not on its length. The second set of values has scattering in proportion to the density of states, which in doped crystals missed measurements by more, nearly always falling short, and sometimes had the wrong sign. Among undoped semimetals it had the measured sign in CoSi, NbP, NbAs, TaAs and ScAs, but on r²SCAN's bands not in Fe₂VAl.", "The highest power factor is sought among the dopings of 10¹⁷ to 10²¹ per cm³ that give the coefficient the carriers' own sign, and leave the Fermi level within 0.5 eV of the overlap.", "Doping only moves the Fermi level in the static crystal's bands, which is crude at 10²¹ per cm³. Phonon drag and polarons are left out, and whether the crystal can be so doped or so heated isn't calculated.", "The remaining notes are on the crystal's structure and ground state.", "In an intermetallic compound, boride, carbide or silicide of a transition metal, the gap in r²SCAN can be too wide as well as too narrow.", "With spin–orbit coupling a gap in r²SCAN is usually too narrow, so it needn't be nearer the real one than the gap without."], "caution": "Some of these results are doubtful; see the notes after them.", "values": {"net_doping_per_cm3": [1e+18, 1e+19, 1e+20, 1e+21], "seebeck_coefficient_microvolt_per_K": {"300 K": [43, 72, 152, 72], "600 K": [31, 45, 138, 115], "900 K": [3, 10, 74, 129]}, "seebeck_coefficient_with_scattering_by_density_of_states_microvolt_per_K": {"300 K": [-56, -63, -79, 39], "600 K": [-48, -51, -67, 14], "900 K": [-39, -40, -51, -27]}, "seebeck_coefficient_by_axis_microvolt_per_K": {"a": {"300 K": [-48, -35, 58, 78], "600 K": [-70, -66, -4, 112], "900 K": [-101, -98, -63, 106]}, "c": {"300 K": [136, 164, 182, 71], "600 K": [128, 142, 204, 115], "900 K": [96, 104, 159, 134]}}, "conductivity_over_relaxation_time_1e18_per_ohm_m_s": {"300 K": [2.3, 2.4, 4.9, 32], "600 K": [4.9, 4.9, 6.1, 29], "900 K": [8.4, 8.4, 8.8, 26]}, "conductivity_over_relaxation_time_by_axis_1e18_per_ohm_m_s": {"a": {"300 K": [1.8, 1.7, 1.7, 7.6], "600 K": [3.6, 3.5, 2.9, 7.4], "900 K": [5.9, 5.8, 5.0, 7.3]}, "c": {"300 K": [3.5, 4.0, 11, 80], "600 K": [7.5, 7.9, 13, 73], "900 K": [13, 13, 16, 65]}}, "undoped_seebeck_coefficient_microvolt_per_K": {"300 K": 39, "600 K": 30, "900 K": 2}, "undoped_seebeck_coefficient_with_scattering_by_density_of_states_microvolt_per_K": {"300 K": -56, "600 K": -48, "900 K": -39}, "undoped_seebeck_coefficient_by_axis_microvolt_per_K": {"a": {"300 K": -49, "600 K": -71, "900 K": -101}, "c": {"300 K": 132, "600 K": 126, "900 K": 95}}, "undoped_conductivity_over_relaxation_time_1e18_per_ohm_m_s": {"300 K": 2.3, "600 K": 4.9, "900 K": 8.4}, "undoped_conductivity_over_relaxation_time_by_axis_1e18_per_ohm_m_s": {"a": {"300 K": 1.8, "600 K": 3.6, "900 K": 6.0}, "c": {"300 K": 3.4, "600 K": 7.5, "900 K": 13}}, "undoped_carriers_of_each_sign_per_cm3": {"300 K": 1.7e+19, "600 K": 4.6e+19, "900 K": 9.7e+19}, "fermi_level_below_the_valence_band_top_eV": {"300 K": [-0.04, -0.03, 0.02, 0.14], "600 K": [-0.09, -0.08, -0.03, 0.12], "900 K": [-0.13, -0.12, -0.08, 0.09]}, "conductivity_mass_in_electron_masses": {"300 K": [0.67, 0.68, 0.71, 0.89], "600 K": [0.82, 0.82, 0.84, 0.97], "900 K": [0.97, 0.98, 0.99, 1.1]}, "seebeck_mass_in_electron_masses": {"300 K": [2.1, 2.1, 2.1, 2.5], "600 K": [2.3, 2.3, 2.3, 2.2], "900 K": [2.1, 2.1, 2.1, 1.9]}, "highest_power_factor_over_relaxation_time_1e10_W_per_m_K2_s": {"300 K": 19, "600 K": 40, "900 K": 44}, "doping_at_that_power_factor_per_cm3": {"300 K": 5e+20, "600 K": 7e+20, "900 K": 1e+21}, "seebeck_coefficient_at_that_power_factor_microvolt_per_K": {"300 K": 102, "600 K": 133, "900 K": 131}, "overlap_of_these_bands_eV": 0.07}, "structure": {"cell": {"a": 6.519, "c": 6.61}, "sites": [["Ir", "4f", 0.1603, 0.1603, 0], ["Ga", "4c", 0, 0.5, 0], ["Ga", "8j", 0.3623, 0.3623, 0.2414]], "relaxed_in": "r²SCAN", "starting_structure": "a calculated one from the Materials Project"}, "ground_state": {"method": "r²SCAN", "program": "dft", "energy_above_hull_meV_per_atom": 31, "magnetic_order": "none"}, "notes_on_the_results": {"notes": ["The bands are r²SCAN's, corrected by a fit to HSE06's own levels at 48 k-points. Near the edges the fit misses a point that is left out of it by about 6 meV, on average.", "The bands have an overlap of 0.07 eV, against a gap of 0.01 eV in r²SCAN with spin–orbit coupling. A narrow gap or an overlap can change much with the method, and these results with it.", "Within 0.3 eV of their top, the valence bands have maxima at a point near k = (0.4, 0.38, 0.5) (one valley) and at Γ (one valley, 0.12 eV lower). Here k is in the reciprocal axes of the conventional cell. Valleys with a barrier of under 15 meV between them count as one.", "The undoped crystal's own electrons and holes change the coefficient by 10 μV/K or more up to 10²⁰ per cm³ at 300 K, up to 10²⁰ at 600 K and up to 10²¹ at 900 K, and the second set's often at heavier doping and lower temperature too. Those values hang on the overlap, and on giving electrons and holes the same relaxation time.", "The undoped values hang on the overlap, and the coefficient above all on the assumption that electrons and holes have the same relaxation time. At 300, 600 and 900 K the two sets disagree even in its sign, so the bands alone don't settle it.", "The remaining notes are on the crystal's structure and ground state.", "Another structure of this formula, one built by analogy with a form of IrIn₃, in space group Pnma, lies 23 meV per atom below the crystal.", "Spin–orbit coupling takes the ground state's density of states at the Fermi level from 0.00 to 0.03 per eV per atom."]}, "run_times": {"this_property": ["r²SCAN+SOC single point with band energies, 9 runs (16 atoms, 5×5×5 k-mesh): from 15 s (bands at 4 k-points) to 44 s (bands at 49 k-points) on 16 vCPUs (AMD EPYC), summing to 4.5 min.", "Gaussian-process model of a hybrid's correction to the bands, 4 runs: 1 to 2 s each on 4 vCPUs (Intel Xeon), summing to 6 s.", "HSE06+SOC single point with band energies, 7 runs (16 atoms, 3×3×3 k-mesh, bands at 6 k-points, light settings): 73 to 94 s each on 32 vCPUs (AMD EPYC), summing to 9.8 min.", "BoltzTraP2, band interpolation and Boltzmann transport (16 atoms, 8 bands, 273 irreducible k-points): 6 s on 4 vCPUs (Intel Xeon).", "BoltzTraP2, band interpolation and search for valleys (16 atoms, 8 bands, 273 irreducible k-points): 5 s on 4 vCPUs (Intel Xeon).", "Together these used 6.5 vCPU-hours."]}}